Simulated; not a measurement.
{"formula": "GeSe2", "space_group": "Fdd2", "property": "point defect", "of": {"defect": "Br on Se's site", "site": ["Se", "16b", 0.0866, 0.2306, 0.0891]}, "method": {"name": "HSE06 supercell at one k-point, with the atoms held where r²SCAN+rVV10 left them after a search in PBEsol, and corrected for its size", "program": "VASP 6.6.1, with our DFT code for the band gap and the permittivities, and pydefect 0.10.1 for the correction", "known_error": "Twenty donors' levels were 0.13 eV from measured ones on average, but the eight deeper than 0.1 eV were 0.3 off and the worst 1.2."}, "notes": ["Only the nearest neighbours are listed, so longer bonds may be left out.", "The remaining notes are on the crystal's structure and ground state.", "The gap in r²SCAN+rVV10 is typically 20 to 30% too narrow, by our tests."], "caution": "Some of these results are doubtful; see the notes after them.", "structure": {"cell": {"a": 12.382, "b": 23.671, "c": 7.163}, "sites": [["Ge", "8a", 0, 0, 0], ["Ge", "16b", 0.1235, 0.1383, -0.0163], ["Se", "16b", 0.0484, 0.0746, 0.2051], ["Se", "16b", 0.0579, 0.1288, 0.6748], ["Se", "16b", 0.0866, 0.2306, 0.0891]], "relaxed_in": "r²SCAN+rVV10", "starting_structure": "a calculated one from the Materials Project"}, "values": {"host_band_gap_eV": 2.48, "stable_charges": [1, 0, -1], "transition_levels": [{"charges": "+1/0", "above_valence_band_eV": 1.45, "below_conduction_band_eV": 1.04}, {"charges": "0/-1", "above_valence_band_eV": 1.55, "below_conduction_band_eV": 0.93}]}, "ground_state": {"method": "r²SCAN+rVV10", "program": "our DFT code", "energy_above_hull_meV_per_atom": 11, "magnetic_order": "none"}, "notes_on_the_results": {"notes": ["Charges from +1 to −1 were calculated, in a supercell of 54 atoms whose images lie 12.4 Å apart. There, at one mean-value k-point, away from Γ, VASP relaxed twelve defect structures with PBEsol, and then, with r²SCAN+rVV10, the best at each charge that the defect held. A relaxation stops, often at its first step in the second functional, once it is predicted to gain under 4 meV more in the first or 8 meV in the second, and that gain is counted. One that runs out of steps may have up to 50 meV left. The size correction (after Kumagai and Oba) uses a static permittivity of 6.5 to 9.6 by axis. Of three sites it is on the one that is lowest at a charge of +1, by 0.10 and 0.10 eV in PBEsol. Its other charges were started only there, and on another site its levels may differ.", "VASP then ran HSE06 on three of the defect's structures and on the perfect cell, with the atoms held. Those are the states that were stable in r²SCAN or might become so, and the hybrid hasn't tested any other charge. The valence-band top is the perfect cell's highest level, moved by r²SCAN's step from its k-point to the true top, and the gap of 2.5 eV is HSE06's by our DFT code.", "As the Fermi level rises through the gap, the defect's charge goes from +1 to 0, then −1. (+1/0) lies 1.45 eV above the valence-band top and 1.04 eV below the conduction-band bottom. (0/−1) lies 1.55 eV above the valence-band top and 0.93 eV below the conduction-band bottom.", "Counting from the valence-band top, the study from r²SCAN+rVV10's energies, in the same gap, has (+1/0) at 1.31 eV; (0/−1) at 1.49 eV.", "At a charge of +1, it has 2 Ge at 2.51 to 2.56 Å, where Se had 2 Ge at 2.37 Å. At a charge of 0, with one unpaired electron and 60% of the atoms' spin on one Ge and one Se, it has 1 Ge at 2.35 Å, where Se had 2 Ge at 2.37 Å (of which 1 Ge is now 3.06 Å away), and lies 0.5 Å off the site, and one Se atom has moved 0.8 Å away from the defect's site. At a charge of −1, it has 1 Ge at 2.34 Å, where Se had 2 Ge at 2.37 Å (of which 1 Ge is now 3.20 Å away), and lies 0.8 Å off the site, and one Se atom has moved 0.9 Å away from the defect's site.", "The charge 0 is stable by only 0.05 eV, which is within this method's error, so it may not be stable at all. HSE06 often makes so wide a gap too narrow, by a few tenths of an eV or, in the widest, by over 2 eV, so levels may lie further from one edge or both than is given, and one just inside the true gap may be missed.", "The remaining notes are on the crystal's structure and ground state.", "The crystal lies 11 meV per atom above another structure of this formula, one from the Materials Project in space group I-42d."]}, "run_times": {"this_property": ["Our DFT code, r²SCAN single point, 2 runs (18 atoms): 23 s (21 k-points) and 60 s (81 k-points) on 4 vCPUs (Intel Xeon 6975P-C).", "Our DFT code, r²SCAN single point with band energies, 5 runs (18 atoms): from 23 s (21 k-points, bands at 10 k-points) to 1.7 min (63 k-points, bands at 4 k-points) on 4 vCPUs, summing to 4.9 min.", "Our DFT code, HSE06 single point with band energies (18 atoms, 21 k-points, bands at 3 k-points): 3.7 min on 16 vCPUs (AMD EPYC).", "Our DFT code, r²SCAN DFPT Γ-point phonons, permittivity and Born charges with their ground state (18 atoms, 32 k-points, further k-points of its own for the field's response): 9.2 min on 4 vCPUs (AMD EPYC).", "pydefect, finite-size charge corrections, 13 runs: 1 to 3 s each on 4 vCPUs, summing to 26 s.", "Its runs, timed or not, include those on the perfect crystal, and the semilocal search for the defect's structures."]}}